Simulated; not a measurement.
{"material": "rutile TiO₂ with 1 Pb for Ti and 1 O vacancy in 16 formula units, in the lowest arrangement found, stress-free", "wanted": "its permittivity, soft modes and gap, as a capacitor's dielectric", "series": ["rutile TiO₂ with 1 M for Ti and 1 O vacancy in 16 formula units, in the lowest arrangement found, stress-free: M changes", "rutile TiO₂ with n times 1 Pb for Ti and 1 O vacancy, in the lowest arrangement found, stress-free: the share changes", "rutile TiO₂ with 1 Pb for Ti in 16 formula units, made neutral, in the lowest arrangement found, stress-free: what makes it neutral changes"], "method": "Plane-wave PAW DFT in VASP 6.6.1 (a patched build, r10), at 0 K and without spin, in a neutral periodic cell, Ti₁₅PbO₃₁. It has a cutoff of 600 eV, mostly the GW potentials, a correction for Pulay stress, and 8 k-points, moved a quarter of a step off Γ. The learned potential PET-MAD relaxed all 8 distinct arrangements of the added and missing atoms. It then searched for distortions from 178 shaken starts, and PBEsol relaxed its lowest 3 minima and went on from the lowest. The arrangements had two searches, of which the second and longer favoured symmetric ones, and replaced the first only if PBEsol put it 3 meV per formula unit lower. Each functional relaxed the atoms and the lattice itself, and went on downhill wherever a vibration at Γ was unstable, alone or with a strain, whose stiffness was taken from the learned potential. So only distortions with this cell's period were tried. Force constants are by central differences: along all 138 directions in PBEsol, and along the soft and polar ones (19 in r²SCAN+rVV10 and 22 in the LDA) in the others, with PBEsol's between the rest. Optical permittivities and Born charges are by perturbation theory, which VASP doesn't have for meta-GGAs. So each permittivity that is labelled r²SCAN+rVV10 has that functional's structure and forces, but PBEsol's optical part and Born charges on that structure. For fields of 1 MV/cm, the atoms are relaxed at fixed strain under the field's forces on their zero-field Born charges, with the symmetry that the field leaves. Gaps are on a finer mesh through Γ. A hybrid's is for the r²SCAN+rVV10 structure, as PBEsol's gap there plus the hybrid's change from it on a coarse mesh. The dielectric-dependent hybrid is PBE0 with its share of exact exchange set to 1 over PBEsol's mean optical permittivity there.", "definitions": "Permittivities are relative and at fixed strain, for one domain with classical ions at 0 K, and have no part from moving walls, hopping defects or carriers. a, b and c are the conventional axes of the ideal rutile structure, as this cell deforms them. Where it shears them, values along a, b and c are along the three perpendicular directions that lie nearest to them. A mean is a third of the trace. A numerical range is for every force constant being 0.1 eV/Å² stiffer or softer, and a permittivity is given as over a value where a direction that carries a dipole is too flat to resolve. The permittivity between two fields is the change in electric displacement over the change in field, each applied to the relaxed cell. An axis's soft mode is the lowest transverse vibration that gives at least a tenth of the ions' permittivity along it, or else the one that gives most. Where several give about a tenth, a slight change in the forces can change which that is. A negative frequency is an imaginary one. A polar distortion is one that allows a polarisation which the ions on their ideal sites wouldn't, and may be only a dopant's off-centring. Shifts are from the nearest ideal sites, less the anions' mean shift. Their polarisation has no part from the electrons, and includes that of the atoms that move around a dopant or vacancy, which isn't ferroelectricity. Space groups hold within 0.012 Å, and coordinations are Hoppe's effective ones. A cell's framework is the bonds of the cations on Ti's sites, up to 1.3 times each one's mean length. The cell counts as its phase while it keeps most of the ideal framework's bonds, gains few others, and keeps roughly its shape, so it may be tilted, distorted, or rebuilt around a dopant.", "known_errors": ["Against measurements, where the first method is judged by marks that were set beforehand. In these checks alone, a cell with any polar distortion counts as having a 1/ε of 0, since none of the measured crystals is ferroelectric.", "1/ε of rutile, anatase, SnO₂ and GeO₂ at room temperature, in r²SCAN+rVV10, PBEsol and the LDA: 7 values are off by a mean 27%, 31% and 21%, or with signs −23%, −31% and −19% (mark 20%). That misses.", "1/ε of rutile, titanates and BaZrO₃ under 50 K, in r²SCAN+rVV10, PBEsol and the LDA: 6 values are off by a mean 32%, 49% and 31%, or with signs −27%, −49% and −2.7% (mark 20%). That misses.", "1/ε between undoped oxides or their axes, in r²SCAN+rVV10, PBEsol and the LDA: 20 changes are off by 23%, 24% and 26% of their mean size (mark 50%); the sign is right in 20, 20 and 20 of 20 (mark 80%). That passes. Scored again afterwards, with each polar cell's own permittivity: 20 changes are off by 24%, 26% and 26% of their mean size; the sign is right in 20, 19 and 20 of 20.", "1/ε with doping or alloying, in rutile, perovskites and MgO, where Al in rutile has only a sign, in r²SCAN+rVV10, PBEsol and the LDA: 7 changes are off by 132%, 122% and 136% of their mean size (mark 50%); the sign is right in 8, 5 and 7 of 10 (mark 80%). That misses. Scored again afterwards, with each polar cell's own permittivity: 7 changes are off by 62%, 72% and 63% of their mean size; the sign is right in 8, 6 and 7 of 10.", "SrTiO₃'s permittivity between ±1 MV/cm at room temperature, from a fit that is probably extrapolated, and which of two directions in rutile a field lowers more, in r²SCAN+rVV10, PBEsol and the LDA: 1 value is off by 39%, 54% and 17%, or with signs 39%, 54% and 17% (mark 30%); the sign is right in 1, 1 and 1 of 1 (mark 100%). That misses.", "Undoped oxides' soft modes at room temperature, in r²SCAN+rVV10, PBEsol and the LDA: 11 values are off by a mean 17%, 27% and 15%, or with signs −14%, −27% and −9% (mark 15%). That misses.", "Undoped oxides' lattice constants at room temperature, in r²SCAN+rVV10, PBEsol and the LDA: 12 values are off by a mean 0.2%, 0.3% and 1.2%, or with signs −0.2%, −0.3% and −1.2% (mark 0.5%). That passes.", "Undoped oxides' optical permittivity, which for the first method is PBEsol's on its structure, in r²SCAN+rVV10, PBEsol and the LDA: 7 values are off by a mean 15%, 16% and 15%, or with signs 15%, 16% and 15% (mark 10%). That misses.", "Undoped oxides' gaps, mostly optical ones, in HSE06, the dielectric-dependent hybrid, r²SCAN+rVV10, PBEsol and the LDA: 18 values are off by a mean 8%, 6%, 29%, 42% and 40%, or with signs −2.6%, 3.0%, −29%, −42% and −40% (mark 10%); 11 changes are off by 38%, 20%, 38%, 48% and 43% of their mean size (mark 50%); the sign is right in 10, 11, 10, 9 and 10 of 11 (mark 80%). That passes.", "Undoped rutile TiO₂ is much too soft here. Its permittivity in r²SCAN+rVV10 is about 270 along a and 440 along c, against a measured 90 and 167 at room temperature, and 115 and 251 at 4 K (Samara and Peercy). So it probably turns polar too readily with strain or dopants. In PBEsol even the stress-free crystal distorts, by its vibration at (½, ½, ¼), which the real one doesn't.", "A ferroelectric cell's permittivity is that of one frozen domain. So a dopant or strain that makes it more polar can lower it here, and yet raise it at room temperature, by bringing the Curie point nearer. No such permittivity has a check against measurements.", "A finer k-mesh moved a soft mode's force constant by up to 0.1 eV/Å² in rutile, anatase and SrTiO₃, which is about 3% of a permittivity of 100, and 30% of one of 1,000. Equivalent axes can differ by as much. Four cases were repeated whole on finer meshes, which moved their gaps by under 1%.", "In the first 63 repeats in Quantum ESPRESSO, with other potentials, PBEsol's 1/ε differed by a median 3%. Soft crystals differed more: KTaO₃'s permittivity was about 330 here and 2,500 there, and BaO's 109 and 75.", "A doped cell is one arrangement, and not an average over them. So the arrangement, and the cell's shape, can decide the sign of a change, and of a trend with the share.", "The learned potential slightly favours polar forms. Of the first 135 cells that were searched again from another seed, two ended lower, by 1 and 4 meV per formula unit. "], "doubts": ["Some of these results are doubtful; see the notes after them."], "static_permittivity_along_a_b_c": {"r²SCAN+rVV10": [89.8, 89.8, 235], "PBEsol": [98.5, 98.5, 221], "LDA": [92.1, 92.1, 238]}, "mean_static_permittivity": {"r²SCAN+rVV10": 138, "PBEsol": 139, "LDA": 141}, "principal_static_permittivities": {"r²SCAN+rVV10": [61.4, 116, 237], "PBEsol": [54.2, 135, 229], "LDA": [78.2, 104, 241]}, "optical_permittivity_along_a_b_c": {"PBEsol on the r²SCAN+rVV10 structure": [6.91, 6.91, 8.15], "PBEsol": [6.82, 6.82, 8.06], "LDA": [7.05, 7.05, 8.26]}, "along c (the most polarisable axis in PBEsol)": {"static_permittivity's_numerical_range": {"r²SCAN+rVV10": [212, 265], "PBEsol": [203, 243], "LDA": [217, 267]}, "permittivity_between_fields_of_±1_MV_per_cm": {"r²SCAN+rVV10": 201, "PBEsol": 239, "LDA": 193}, "polarisation_gained_in_each_field_uC_per_cm2": {"r²SCAN+rVV10": [14.68, 20.66], "PBEsol": [15.3, 26.88], "LDA": [14.33, 19.75]}, "energy_stored_in_each_field_J_per_cm3": {"r²SCAN+rVV10": [6.68, 9.29], "PBEsol": [7.1, 12.76], "LDA": [6.36, 8.72]}}, "soft_mode_along_a_b_c_per_cm": {"r²SCAN+rVV10": [163, 163, 60], "PBEsol": [61, 61, 66], "LDA": [165, 165, 62]}, "its_share_of_the_ions'_permittivity": {"r²SCAN+rVV10": [0.35, 0.35, 0.48], "PBEsol": [0.1, 0.1, 0.29], "LDA": [0.31, 0.31, 0.46]}, "the_cell's_lowest_and_highest_optical_vibration_per_cm": {"PBEsol": [61, 843]}, "gap_eV": {"r²SCAN+rVV10": 2.39, "PBEsol": 2.05, "LDA": 2.0, "HSE06": 3.43, "dielectric-dependent hybrid": 3.23}, "dielectric-dependent_hybrid's_share_of_exact_exchange": 0.137, "space_group": {"r²SCAN+rVV10": "Cm, whose arrangement is itself polar", "PBEsol": "Cm, whose arrangement is itself polar", "LDA": "Cm, whose arrangement is itself polar"}, "a_b_c_A": {"r²SCAN+rVV10": [4.627, 4.627, 2.963], "PBEsol": [4.637, 4.637, 2.953], "LDA": [4.588, 4.588, 2.931]}, "angles_deg": {"r²SCAN+rVV10": [89.6, 89.6, 88.9], "PBEsol": [89.5, 89.5, 88.8], "LDA": [89.6, 89.6, 89.0]}, "volume_per_formula_unit_A3": {"r²SCAN+rVV10": 31.71, "PBEsol": 31.74, "LDA": 30.85}, "mean_polar_shift_of_Ti_along_a_b_c_A": {"r²SCAN+rVV10": [0.004, 0.004, 0.033], "PBEsol": [0.008, 0.008, 0.044], "LDA": [-0.003, -0.003, 0.034]}, "polarisation_of_the_ions'_shifts_by_formal_charges_uC_per_cm2": {"r²SCAN+rVV10": 10.2, "PBEsol": 11.9, "LDA": 11.4}, "what_explains_them_in_r²SCAN+rVV10": {"by_element": {"Ti": {"mean_bond_A": 1.941, "shortest_bond_A": 1.752, "coordination": 5.6, "largest_shift_A": 0.38, "mean_PBEsol_born_charge_along_a_b_c_e": [5.78, 5.78, 7.13]}, "Pb": {"mean_bond_A": 2.295, "shortest_bond_A": 2.192, "coordination": 4.3, "largest_shift_A": 0.91, "mean_PBEsol_born_charge_along_a_b_c_e": [4.05, 4.05, 3.1]}, "O": {"largest_shift_A": 0.17, "mean_PBEsol_born_charge_along_a_b_c_e": [-2.93, -2.93, -3.55]}}, "framework's_bonds": {"ideal": 93, "lost": 1, "new": 2}, "cations_on_the_sites_beside_each_anion_vacancy": ["Pb Ti Ti"], "valence_edge": {"over_the_mean_potential_at_the_oxygen_cores_eV": 122.71, "elements'_shares": {"O": 0.97}}, "conduction_edge": {"over_the_mean_potential_at_the_oxygen_cores_eV": 125.11, "elements'_shares": {"Ti": 0.95, "O": 0.05}}}, "changes": {"from": "rutile TiO₂, stress-free", "1000 over the mean static permittivity": {"r²SCAN+rVV10": 4.1, "PBEsol": 5.1, "LDA": 3.0, "methods_agree_on_the_sign": "yes"}, "the permittivity between fields of ±1 MV/cm along the most polarisable axis": {"r²SCAN+rVV10": -103.0, "PBEsol": -176.0, "LDA": -79.0, "methods_agree_on_the_sign": "yes"}, "the gap, in eV": {"r²SCAN+rVV10": 0.18, "PBEsol": 0.18, "LDA": 0.16, "HSE06": 0.03, "dielectric-dependent hybrid": 0.23, "methods_agree_on_the_sign": "yes"}}, "r²SCAN+rVV10_structure": {"cell_A": [[4.692, 4.692, 5.959], [4.649, 4.649, -5.892], [-4.604, 4.561, -5.926]], "fractional_positions": {"Ti": "0.1372 0.3637 0.0000; 0.9943 0.0102 0.0000; 0.1343 0.8823 0.5017; 0.0088 0.5090 0.4993; 0.3805 0.6298 0.5003; 0.2560 0.2638 0.4950; 0.6326 0.3840 0.4983; 0.5095 0.0084 0.5007; 0.8802 0.1301 0.4997; 0.2189 0.7253 0.0000; 0.6656 0.8760 0.0000; 0.4891 0.4995 0.0000; 0.8596 0.5961 0.0000; 0.7348 0.2460 0.0000; 0.7610 0.7588 0.5050", "Pb": "0.3614 0.0272 0.0000", "O": "0.0927 0.1032 0.4954; 0.2150 0.2903 0.6796; 0.4715 0.0295 0.7027; 0.0235 0.4761 0.2986; 0.0863 0.5904 0.0000; 0.2797 0.2221 0.3063; 0.1366 0.1550 0.0000; 0.3410 0.3685 0.0000; 0.6152 0.0924 0.0000; 0.0353 0.9743 0.8070; 0.2751 0.7354 0.8069; 0.1511 0.6574 0.4980; 0.3470 0.8491 0.5021; 0.5237 0.4764 0.8056; 0.2283 0.7814 0.1930; 0.4001 0.4079 0.4962; 0.5973 0.5986 0.5046; 0.7754 0.2224 0.8027; 0.4682 0.5423 0.1931; 0.6530 0.1554 0.5020; 0.8449 0.3512 0.4979; 0.7181 0.2820 0.1944; 0.9727 0.0250 0.1973; 0.7249 0.7747 0.7014; 0.9734 0.5284 0.6937; 0.5354 0.9699 0.3204; 0.7688 0.7321 0.2973; 0.6516 0.6587 0.0000; 0.8628 0.8405 0.0000; 0.9013 0.3924 0.0000; 0.9039 0.9041 0.5038"}}, "notes_on_the_results": {"doubts": ["The rutile cell is partly rebuilt, since its framework has 2 bonds that the ideal phase lacks.", "In r²SCAN+rVV10, PBEsol and the LDA the cell is polar, so its permittivity may be a frozen ferroelectric's, and far from that at room temperature."]}, "run_times": ["a search with the learned potential PET-MAD, 4 runs (47 atoms): 237 to 556 s each on 16 vCPUs (AMD EPYC).", "a search with the learned potential PET-MAD, 4 runs (47 atoms): 259 to 704 s each on 32 vCPUs (AMD EPYC, Intel Xeon).", "PBEsol relaxation in VASP, 12 runs (47 atoms): 153 to 1,354 s each on 32 vCPUs (AMD EPYC, Intel Xeon).", "PBEsol forces on displaced atoms in VASP, 20 runs (47 atoms): 1,075 to 2,715 s each on 32 vCPUs (AMD EPYC, Intel Xeon).", "r²SCAN+rVV10 relaxation in VASP, 5 runs (47 atoms): 535 to 1,928 s each on 32 vCPUs (AMD EPYC, Intel Xeon).", "PBEsol permittivity and Born charges by perturbation theory in VASP, 3 runs (47 atoms): 1,843 to 3,381 s each on 32 vCPUs (AMD EPYC).", "r²SCAN+rVV10 forces on displaced atoms in VASP, 14 runs (47 atoms): 775 to 1,755 s each on 32 vCPUs (AMD EPYC, Intel Xeon).", "r²SCAN+rVV10 relaxation under constant forces in VASP, 5 runs (47 atoms): 1,911 to 3,021 s each on 32 vCPUs (AMD EPYC, Intel Xeon).", "r²SCAN+rVV10 levels on a fine mesh in VASP (47 atoms): 1,241 s on 32 vCPUs (AMD EPYC).", "PBEsol relaxation under constant forces in VASP, 3 runs (47 atoms): 708 to 1,314 s each on 32 vCPUs (AMD EPYC, Intel Xeon).", "PBEsol levels on a fine mesh in VASP, 5 runs (47 atoms): 883 to 1,035 s each on 32 vCPUs (AMD EPYC).", "LDA relaxation in VASP, 4 runs (47 atoms): 138 to 998 s each on 32 vCPUs (AMD EPYC, Intel Xeon).", "LDA forces on displaced atoms in VASP, 9 runs (47 atoms): 147 to 2,212 s each on 32 vCPUs (AMD EPYC, Intel Xeon).", "LDA permittivity and Born charges by perturbation theory in VASP (47 atoms): 2,374 s on 32 vCPUs (AMD EPYC).", "LDA relaxation under constant forces in VASP, 3 runs (47 atoms): 1,144 to 1,343 s each on 32 vCPUs (AMD EPYC, Intel Xeon).", "LDA levels on a fine mesh in VASP (47 atoms): 1,117 s on 32 vCPUs (AMD EPYC).", "HSE06 single point in VASP, 4 runs (47 atoms): 1,083 to 2,420 s each on 32 vCPUs (AMD EPYC, Intel Xeon).", "dielectric-dependent hybrid single point in VASP (47 atoms): 1,772 s on 32 vCPUs (AMD EPYC).", "forces on displaced atoms in VASP, with no result as it passed its time limit: 9,004 s on 32 vCPUs (Intel Xeon)."]}